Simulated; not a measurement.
{"formula": "Ba3Er2P4S16", "space_group": "Pbcn", "property": "relaxed structure and ground state", "method": {"name": "PBEsol", "program": "our DFT code", "in_general": "The crystal is relaxed with density functional theory in our DFT code, a plane-wave PAW code, using PBEsol, a GGA functional, with spin. DFT starts from a learned potential's guess (PET-MAD or PET-OMat) where that lies near the starting structure, and from the starting structure too where the guess goes far. A few collinear magnetic orders are tried wherever a moment survives, and the relaxation keeps the starting symmetry unless such an order lowers it. All this is at 0 K, for perfectly ordered crystals, without zero-point energy, spin–orbit coupling, a Hubbard U or long-range dispersion forces.", "caveats": ["Holding 4f in the core can leave false steps in formation energy against La and Lu, which keep it in the valence. We haven't measured them in PBEsol. A frozen 4f shell overstates the lanthanides' contraction. In our r²SCAN tests against measured cells, insulators' volumes were typically 2% too large with Pr or Nd and 1 to 2% too small with Dy to Tm, against 0.5% too large with Y, La or Lu.", "Our PAW files hold the 4f electrons of Er in the core, as those of a trivalent ion, so its 4f moments and levels are left out unless a method treats that shell by name."]}, "notes": ["Er is calculated as trivalent, with its 4f electrons held in the core, so their moment and levels are left out. Its PAW file is pslibrary's, regenerated by Quantum ESPRESSO 7.5's atomic code with an added f projector that was set by agreement with VASP.", "Holding 4f in the core can leave false steps in formation energy against La and Lu, which keep it in the valence. We haven't measured them in PBEsol. A frozen 4f shell overstates the lanthanides' contraction. In our r²SCAN tests against measured cells, insulators' volumes were typically 2% too large with Pr or Nd and 1 to 2% too small with Dy to Tm, against 0.5% too large with Y, La or Lu."], "structure": {"cell": {"a": 18.883, "b": 10.169, "c": 12.469}, "sites": [["Ba", "4c", 0, 0.1177, 0.25], ["Ba", "8d", 0.2274, 0.2125, 0.6102], ["Er", "8d", 0.0735, 0.3724, 0.8873], ["P", "8d", 0.1027, 0.4948, 0.1397], ["P", "8d", 0.1311, 0.0613, 0.9519], ["S", "8d", 0.0145, 0.3865, 0.0978], ["S", "8d", 0.0303, 0.1209, 0.9146], ["S", "8d", 0.0682, 0.3175, 0.6702], ["S", "8d", 0.1472, 0.0682, 0.1159], ["S", "8d", 0.1504, 0.12, 0.393], ["S", "8d", 0.1526, 0.4327, 0.2725], ["S", "8d", 0.1692, 0.4949, 0.5119], ["S", "8d", 0.1929, 0.2101, 0.8863]], "relaxed_in": "PBEsol", "starting_structure": "a measured one from the Crystallography Open Database", "before_relaxation": {"space_group": "Pbcn", "cell": {"a": 19.078, "b": 10.241, "c": 12.568}, "sites": [["Ba", "4c", 0, 0.1194, 0.25], ["Ba", "8d", 0.2274, 0.2111, 0.6118], ["Er", "8d", 0.0734, 0.3715, 0.8872], ["P", "8d", 0.1023, 0.4947, 0.1401], ["P", "8d", 0.1311, 0.062, 0.9516], ["S", "8d", 0.0155, 0.3874, 0.0987], ["S", "8d", 0.0315, 0.1196, 0.9151], ["S", "8d", 0.0689, 0.3196, 0.6696], ["S", "8d", 0.1469, 0.0697, 0.1135], ["S", "8d", 0.15, 0.1176, 0.3943], ["S", "8d", 0.1518, 0.4326, 0.2702], ["S", "8d", 0.1676, 0.4948, 0.5137], ["S", "8d", 0.192, 0.2083, 0.8853]]}}, "values": {"volume_Å3_per_atom": 23.94, "density_g_per_cm3": 3.84, "formation_energy_eV_per_atom": -1.218, "band_gap_eV": 2.26, "least_direct_gap_eV": 2.27, "magnetic_order_without_4f_moments": "none"}, "measured": ["The calculation began from the structure of COD 4000671 (Klawitter et al., Chemistry of Materials, 2005, doi:10.1021/cm051860n)."], "notes_on_the_results": {"notes": ["Relaxed Ba₃Er₂P₄S₁₆: space group Pbcn, 100 atoms in the primitive cell, 23.94 Å³ per atom, 3.84 g/cm³", "Neighbours: Ba1 has 8 S at 3.23 to 3.35 Å [distorted BaS₈ cube]. Ba2 has 9 S at 3.19 to 3.50 Å. Er has 8 S at 2.71 to 2.97 Å. P1 and P2 have 4 S at 2.01 to 2.08 Å. S1 and S3 have 1 P at 2.05 to 2.06 Å, 2 Er at 2.77 to 2.97 Å and 1 Ba at 3.28 to 3.34 Å. S2 and S6 have 1 P at 2.01 to 2.05 Å, 1 Er at 2.71 to 2.86 Å and 1 Ba at 3.23 to 3.38 Å. S4 has 1 P at 2.07 Å and 3 Ba (1 at 3.23, 1 at 3.25 and 1 at 3.28 Å). S5 has 1 P at 2.02 Å and 2 Ba at 3.21 and 3.35 Å. S7 and S8 have 1 P at 2.03 to 2.08 Å, 1 Er at 2.74 to 2.79 Å and 2 Ba at 3.19 to 3.50 Å. The shortest Ba–P distance is 3.81 Å.", "Formation energy: −1.218 eV per atom, from bcc Ba (space group Im-3m), hcp Er (space group P6_3/mmc), black P (space group Cmce; measured enthalpies usually start from red P or else from white P, which lies higher) and orthorhombic S₈ (space group Fddd).", "Magnetism: no moments survive from a start with parallel spins. Er's 4f moment is left out, since its 4f electrons are held in the core.", "Band gap (PBEsol): 2.26 eV, indirect, from Γ to a point near k = (0, 0.25, 0.25). At their nearest, the two edges' k-points lie 0.20 Å⁻¹ apart. The least direct gap is 2.27 eV, at a point near k = (0, 0, 0.17). Here k is in the reciprocal axes of the conventional cell."]}, "run_times": {"this_calculation": ["The learned potential PET-OMat, first guess at the structure, which DFT may not use (100 atoms): 16 s on 4 vCPUs (AMD EPYC).", "Our DFT code, PBEsol single point, 2 runs (100 atoms): 84 s (16 k-points) and 4.4 min (4 k-points, spin-polarised) on 16 vCPUs.", "Our DFT code, PBEsol relaxation (100 atoms, 4 k-points, 8 steps): 12 min on 16 vCPUs (Intel Xeon).", "Our DFT code, PBEsol single point with band energies, 2 runs (100 atoms, 4 k-points): 3.6 min (bands at 20 k-points) and 17 min (bands at 37 k-points) on 16 vCPUs (AMD EPYC).", "Together these used 10 vCPU-hours."]}}